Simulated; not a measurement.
{"formula": "Sc2Zn16Sn", "space_group": "R3m", "property": "electric field gradients and quadrupole couplings", "method": {"name": "r²SCAN", "program": "dft", "known_error": "In our tests on 74 crystals, 83 quadrupole couplings of various elements lay typically 10% from the measured ones, and within 25% four times in five, though small ones can be far off."}, "notes": ["The gradients are for atoms at rest. Vzz is the tensor's principal value of largest size. A coupling is the size of eQVzz/h, for the isotope's tabulated quadrupole moment Q (Stone, IAEA, INDC(NDS)-0833, 2021). A site's number counts its element's sites in the structure's order.", "Spin–orbit coupling is left out, which can move the gradients at and beside Sn. In our tests it moved some heavy elements' by next to nothing, and Bi's in Bi₂Se₃ by over half.", "The remaining notes are on the crystal's structure and ground state.", "r²SCAN puts grey tin, the reference for Sn, about 0.1 eV per atom too far below white tin, the metal (against the real difference in Mehl et al., arXiv:2010.07168). So a metal's formation energy can be about 0.1 eV too high for each Sn atom, as our fit to measured intermetallics also finds, with a wide scatter. That changes its energy above the hull only where elemental Sn is a competing phase."], "caution": "Some of these results are doubtful; see the notes after them.", "structure": {"cell": {"a": 8.926, "c": 12.798}, "sites": [["Sc", "3a", 0, 0, 0], ["Sc", "3a", 0, 0, 0.324], ["Zn", "3a", 0, 0, 0.5531], ["Zn", "9b", 0.1593, 0.8407, 0.4914], ["Zn", "9b", 0.1631, 0.8369, 0.1503], ["Zn", "9b", 0.1791, 0.8209, 0.8342], ["Zn", "18c", 0.0012, 0.3189, 0.6582], ["Sn", "3a", 0, 0, 0.7608]], "relaxed_in": "r²SCAN", "starting_structure": "a calculated one from the Alexandria database"}, "values": {"sites": {"Sc1": {"Vzz_1e21_V_per_m2": 0.75, "asymmetry": 0.0, "Vzz_axis": "along c (towards a neighbouring Sn)", "isotope": "45Sc", "quadrupole_coupling_size_MHz": 4.01, "highest_NQR_line_MHz": 0.86}, "Sc2": {"Vzz_1e21_V_per_m2": 0.48, "asymmetry": 0.0, "Vzz_axis": "along c (towards a neighbouring Zn)", "isotope": "45Sc", "quadrupole_coupling_size_MHz": 2.55, "highest_NQR_line_MHz": 0.546}, "Zn1": {"Vzz_1e21_V_per_m2": -2.28, "asymmetry": 0.0, "isotope": "67Zn", "quadrupole_coupling_size_MHz": 6.73, "highest_NQR_line_MHz": 2.02}, "Zn2": {"Vzz_1e21_V_per_m2": 1.83, "asymmetry": 0.88, "isotope": "67Zn", "quadrupole_coupling_size_MHz": 5.39, "highest_NQR_line_MHz": 1.45}, "Zn3": {"Vzz_1e21_V_per_m2": 1.07, "asymmetry": 0.25, "isotope": "67Zn", "quadrupole_coupling_size_MHz": 3.14, "highest_NQR_line_MHz": 0.932}, "Zn4": {"Vzz_1e21_V_per_m2": 1.89, "asymmetry": 0.45, "isotope": "67Zn", "quadrupole_coupling_size_MHz": 5.57, "highest_NQR_line_MHz": 1.61}, "Zn5": {"Vzz_1e21_V_per_m2": 3.9, "asymmetry": 0.24, "isotope": "67Zn", "quadrupole_coupling_size_MHz": 11.5, "highest_NQR_line_MHz": 3.42}, "Sn": {"Vzz_1e21_V_per_m2": -18.2, "asymmetry": 0.0}}}, "ground_state": {"method": "r²SCAN", "program": "dft", "energy_above_hull_meV_per_atom": 28, "magnetic_order": "none"}, "notes_on_the_results": {"notes": ["At Zn1, Zn2, Zn3, Zn4, Zn5 and Sn, a coarser mesh of k-points may change the gradient by up to a quarter, or by 0.04 × 10²¹ V/m² where it is small.", "Where the asymmetry is near 1, Vzz's sign and axis say little."]}, "run_times": {"this_property": ["r²SCAN single point with electric field gradients, 2 runs (19 atoms): 24 s (400 k-points) and 46 s (686 k-points) on 16 vCPUs."]}}